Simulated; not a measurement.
{"material": "amorphous Al₆₅Si₃₅ oxynitride with 7% N", "family": "silicate glasses and oxynitrides", "design": {"base": "Al", "second": "Si", "second_percent": 35, "third": null, "third_percent": 0, "fourth": null, "fourth_percent": 0, "nitrogen": 7}, "nominal_atomic_percent": {"Al": 24.82, "N": 4.33, "O": 57.48, "Si": 13.37}, "method": "One cell of this glass, which learned potentials quenched from the melt and DFT then relaxed. One cell's values scatter about the glass's. Springs kept the hot anions from pairing. So fast a quench leaves more disorder than a real glass has, and the composition may really crystallise or unmix. VASP then calculated the cells in r²SCAN+rVV10 at one k-point, without spin. A cell counts as relaxed if no force is over 0.15 eV/Å. A learned potential proposes how the ions follow a strain or a field, and directions in which it slides are pinned. That can leave one cell's modulus a fifth too high. The moduli are Voigt's averages, an upper bound. Neighbours are counted within 1.32 times the cation's usual distance to its three nearest anions, and their means are over the cations. The mean bond length averages each kind of bond's median. The formation energy is from the elements' crystals and molecules, whose runs had their own cutoff and k-meshes, with no correction. The electrons' responses are plain r²SCAN's. The spectrum is of independent electrons on a finer mesh, with the empty bands raised by HSE06's shift. Tauc's line is fitted where α is 30,000 to 200,000 per cm, and no gap is given where it ends well below the cells' lowest transitions. The index is at 633 nm, from ε∞ in a finite field, with that spectrum's dispersion.", "check_against_measurements": {"summary": "Against measurements on dense films and bulk glasses of oxides and oxynitrides, this method's mean error, and its root-mean-square error in a change, were: density 1% low and 5% (45 cases); Young's modulus 18% low and 21% (29 cases); index 1% high and 3% (34 cases); dielectric constant κ 3% low and 37% (76 cases); Tauc gap 13% low and 23% (31 cases, and 1 with no value). Over amorphous materials of all sorts, they were 1% high and 2% for 50 bond lengths, and 1% high and 13% for 53 coordination numbers. No formation energy or thermal conductivity was compared.", "properties": {"density": {"bar": "met", "least_change_taken_as_resolved": "12%"}, "Young's modulus": {"bar": "missed, with an error in a change of 21% (23% among films), against a bar of 11% and 64% for predicting no change", "least_change_taken_as_resolved": "26%"}, "refractive index": {"bar": "missed, with an error in a change of 4.1% among films, against a bar of 3.5% and 19% for predicting no change", "least_change_taken_as_resolved": "7%"}, "dielectric constant κ": {"bar": "missed, with an error in a change of 37% (45% among films), against a bar of 15% and 90% for predicting no change", "least_change_taken_as_resolved": "57%"}, "Tauc gap": {"bar": "missed, with an error in a change of 23%, against a bar of 9% and 39% for predicting no change", "least_change_taken_as_resolved": "26%"}, "mean bond length": {"bar": "missed, with an error in a change of 2.7% among films, against a bar of 2% and 22% for predicting no change", "least_change_taken_as_resolved": "4%"}, "mean coordination number": {"bar": "missed, with an error in a change of 13% (15% among films), against a bar of 10% and 69% for predicting no change", "least_change_taken_as_resolved": "17%"}}}, "atoms_in_the_cell": {"Al": 24, "N": 4, "O": 56, "Si": 13}, "density_g_per_cm3": 2.801, "youngs_modulus_gpa": 128.266, "mean_coordination": 4.297, "mean_bond_length_angstrom": 1.76, "formation_energy_ev_per_atom": -2.964, "bulk_modulus_gpa": 78.128, "shear_modulus_gpa": 52.295, "failures": [], "structure_from_the_learned_potential": {"cubic_cell_side_angstrom": 10.533, "positions_angstrom": {"Al": [[6.52, 1.962, 3.19], [9.783, 8.292, 1.296], [10.2, 4.918, 3.718], [2.606, 2.127, 6.916], [8.155, 0.35, 4.674], [8.938, 3.443, 1.945], [3.597, 8.87, 5.985], [0.258, 5.381, 0.566], [1.927, 7.241, 2.425], [3.228, 1.119, 4.493], [6.65, 8.667, 6.506], [0.262, 4.395, 6.313], [5.414, 0.736, 5.901], [6.894, 9.974, 8.837], [7.749, 6.383, 0.953], [4.369, 9.63, 3.09], [2.048, 1.671, 2.242], [4.821, 6.962, 2.092], [9.385, 0.727, 1.97], [5.251, 5.651, 9.497], [0.243, 2.55, 10.2], [2.679, 5.175, 7.353], [6.815, 5.073, 3.522], [4.061, 4.104, 3.341]], "N": [[5.942, 5.85, 7.794], [1.814, 6.238, 0.852], [10.491, 4.243, 9.719], [4.311, 10.171, 4.897]], "O": [[4.426, 6.71, 0.252], [5.629, 0.631, 2.324], [1.841, 3.676, 6.957], [9.605, 5.533, 5.35], [0.419, 9.202, 8.851], [9.529, 6.631, 0.641], [6.976, 8.313, 8.311], [5.078, 7.801, 6.183], [3.301, 5.405, 9.003], [9.583, 1.045, 5.296], [1.683, 1.352, 5.454], [10.52, 4.353, 2.051], [7.839, 7.254, 6.5], [8.29, 7.298, 3.924], [5.875, 8.534, 2.946], [1.818, 2.052, 0.524], [0.259, 1.202, 9.134], [10.311, 7.94, 5.548], [2.763, 9.584, 7.368], [2.54, 7.744, 9.161], [9.62, 3.617, 7.247], [6.907, 6.458, 9.956], [8.455, 4.511, 3.357], [5.742, 3.549, 3.25], [6.181, 5.627, 5.004], [3.003, 1.882, 8.558], [4.1, 1.969, 5.948], [5.977, 10.22, 10.272], [3.869, 5.367, 6.125], [8.784, 5.874, 8.37], [0.589, 8.358, 2.333], [2.577, 10.223, 9.96], [1.256, 5.997, 6.575], [5.478, 4.081, 10.186], [6.7, 1.393, 4.863], [0.269, 3.447, 4.709], [1.055, 6.19, 3.864], [0.43, 1.36, 3.048], [8.007, 8.153, 1.644], [9.608, 2.119, 0.89], [8.494, 10.059, 3.072], [4.194, 1.524, 0.382], [8.524, 10.462, 8.86], [9.808, 10.027, 0.594], [7.854, 3.418, 9.045], [2.424, 7.953, 5.129], [3.835, 5.699, 2.901], [2.962, 0.324, 2.852], [2.984, 2.735, 3.385], [7.335, 9.347, 5.0], [6.162, 10.364, 7.213], [7.873, 4.391, 0.873], [6.773, 2.06, 0.561], [8.242, 1.962, 2.833], [6.411, 6.096, 2.144], [3.502, 8.187, 2.414]], "Si": [[9.19, 4.299, 8.624], [9.989, 10.385, 9.449], [5.642, 0.908, 0.684], [2.896, 1.262, 10.0], [6.942, 3.519, 10.36], [5.306, 6.076, 6.267], [7.351, 6.665, 8.307], [7.526, 8.61, 3.207], [0.285, 1.8, 4.668], [2.883, 6.538, 10.185], [2.06, 9.218, 8.774], [1.138, 7.062, 5.295], [8.964, 7.033, 5.383]]}}, "structure_relaxed_by_dft": {"cubic_cell_side_angstrom": 10.521, "positions_angstrom": {"Al": [[6.511, 1.964, 3.191], [9.771, 8.282, 1.307], [10.195, 4.91, 3.709], [2.607, 2.13, 6.906], [8.145, 0.346, 4.667], [8.927, 3.433, 1.945], [3.596, 8.872, 5.977], [0.26, 5.375, 0.568], [1.921, 7.238, 2.429], [3.228, 1.115, 4.487], [6.642, 8.652, 6.494], [0.26, 4.391, 6.299], [5.405, 0.748, 5.902], [6.875, 9.952, 8.827], [7.738, 6.378, 0.949], [4.353, 9.619, 3.086], [2.042, 1.675, 2.243], [4.817, 6.961, 2.095], [9.38, 0.726, 1.967], [5.239, 5.642, 9.477], [0.248, 2.547, 10.188], [2.667, 5.172, 7.347], [6.81, 5.07, 3.512], [4.053, 4.107, 3.362]], "N": [[5.938, 5.829, 7.774], [1.816, 6.229, 0.859], [10.494, 4.242, 9.7], [4.312, 10.164, 4.891]], "O": [[4.431, 6.705, 0.255], [5.629, 0.631, 2.327], [1.831, 3.674, 6.946], [9.599, 5.526, 5.342], [0.424, 9.19, 8.836], [9.517, 6.619, 0.652], [6.973, 8.298, 8.297], [5.066, 7.79, 6.177], [3.304, 5.406, 8.989], [9.574, 1.028, 5.304], [1.685, 1.354, 5.453], [10.513, 4.343, 2.046], [7.819, 7.235, 6.483], [8.28, 7.28, 3.906], [5.86, 8.522, 2.942], [1.816, 2.051, 0.524], [0.253, 1.204, 9.117], [10.294, 7.939, 5.54], [2.777, 9.587, 7.366], [2.556, 7.74, 9.149], [9.606, 3.612, 7.232], [6.902, 6.436, 9.935], [8.449, 4.508, 3.352], [5.732, 3.549, 3.245], [6.163, 5.628, 4.984], [3.006, 1.885, 8.549], [4.096, 1.979, 5.936], [5.953, 10.192, 10.262], [3.852, 5.359, 6.113], [8.788, 5.878, 8.351], [0.574, 8.343, 2.362], [2.573, 10.217, 9.961], [1.247, 5.998, 6.578], [5.465, 4.072, 10.171], [6.688, 1.377, 4.851], [0.265, 3.439, 4.701], [1.056, 6.179, 3.862], [0.425, 1.355, 3.046], [7.99, 8.148, 1.634], [9.601, 2.119, 0.886], [8.488, 10.048, 3.065], [4.198, 1.53, 0.388], [8.506, 10.437, 8.864], [9.807, 10.013, 0.596], [7.848, 3.427, 9.03], [2.424, 7.949, 5.13], [3.838, 5.704, 2.921], [2.963, 0.331, 2.844], [2.974, 2.741, 3.39], [7.33, 9.324, 4.986], [6.146, 10.345, 7.205], [7.86, 4.385, 0.878], [6.777, 2.048, 0.546], [8.231, 1.961, 2.83], [6.405, 6.092, 2.137], [3.489, 8.183, 2.399]], "Si": [[9.192, 4.301, 8.611], [9.978, 10.37, 9.439], [5.642, 0.902, 0.689], [2.9, 1.27, 9.995], [6.935, 3.515, 10.346], [5.291, 6.069, 6.251], [7.344, 6.649, 8.29], [7.514, 8.603, 3.203], [0.283, 1.788, 4.668], [2.884, 6.535, 10.18], [2.066, 9.212, 8.768], [1.135, 7.061, 5.291], [8.951, 7.024, 5.37]]}}, "run_times": ["melt and quench on the learned potential PET-MAD-S 1.6 (with VASP's single points, to correct its pressure), 6 runs (97 to 102 atoms): 5,917 to 7,199 s each on 4 vCPUs (AMD EPYC).", "r²SCAN+rVV10 relaxation in VASP, 6 runs (97 to 102 atoms): 201 to 452 s each on 16 vCPUs (AMD EPYC, Intel Xeon).", "r²SCAN response to a field in VASP, 4 runs (97 to 102 atoms): 728 to 1,171 s each on 16 vCPUs (AMD EPYC).", "r²SCAN+rVV10 force constants in VASP, 4 runs (97 to 102 atoms): 324 to 545 s each on 16 vCPUs (AMD EPYC, Intel Xeon).", "r²SCAN+rVV10 elastic constants in VASP, 6 runs (97 to 102 atoms): 564 to 930 s each on 16 vCPUs (AMD EPYC).", "HSE06 levels in VASP, 4 runs (97 to 102 atoms): 110 to 150 s each on 16 vCPUs (AMD EPYC, Intel Xeon).", "r²SCAN optical spectrum in VASP, 4 runs (97 to 102 atoms): 498 to 622 s each on 16 vCPUs (AMD EPYC)."]}